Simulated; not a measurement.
{"title": "The resistivity that dilute Cl adds to Ni3Si", "method": "Plane-wave PAW DFT in our DFT code, at 570 eV with a Fermi–Dirac smearing of 0.1 eV. In a small cell of 64 sites, r²SCAN relaxed each defect from one or more shaken starts with no symmetry, and the lowest end was searched for lower electronic and magnetic states in each functional but LAK, which is run without spin, and only where r²SCAN finds no moment. A moment that gains under 0.01 eV is dropped. That form, and up to two within 0.2 eV of it, were then relaxed with their symmetry held in a large cell of 216 sites at the crystal's own lattice, which chose between them. The resistivity is that of a lone defect in the infinite metal, to all orders in the large cell's self-consistent potential (on 3×3×3 k-points), and is averaged over its equivalent sites and orientations. One at.% is one defect for each 100 of the crystal's atoms. Between the sites, one further start was the lowest form of a wider search of ours, in which learned potentials proposed forms and VASP relaxed them. Its end was ranked in the large cell too, and is taken if it's lower by about 0.02 eV or more. PBEsol, RPBE and LAK take the same structure, scaled to their own volume of the crystal. It's the cold, dilute limit, with no phonons, clusters or Kondo effect, and with no spin–orbit coupling unless that is named.", "our tests": "In our r²SCAN tests on about ten symmetric defects in six good metals, a denser mesh or a smearing of 0.04 eV changed the resistivity by at most 2%, and a cell of half the size by at most 4% (or 5% for one very weak scatterer). On 28 impurities' places, about twice as many fresh starts of the same kinds found nothing lower by more than about 0.01 eV, but other kinds of start often did. The functionals' spread is no bound on the error. Every guest between the sites also had a separate search, which began with it in a host atom's place. That found a lower form for about one in twelve, all in compounds, and their records give that form or tell of it. About half of all the guests between the sites also had a wider search in VASP, which led to a form lower than ours for about 4% of them, so some of the rest probably have one too. Where H, B, C, N, O, F, P, S, Cl or Ar stands for a host atom, it was also searched from farther off that site. That found a lower form or pair at about one site in five, as their records say. Other guests had that search only in a few roomy hosts. About 600 of the searched sites also had a wider search in VASP, which led to a still lower form or pair at about 4% of them, so some of the rest probably have one too.", "lab check": "This method passed its lab check on elemental metals. The main method differed from the measured residual resistivities of 67 solutes and vacancies, in 12 elemental metals, by 30% on average, where our limit for passing is 35%. The 6 vacancies were off by a factor of 1.6 on average (5 too high), and the 12 solutes in cobalt by a factor of 1.6 on average (11 too low). The worst was a magnetic solute, too low by a factor of 4.9 in r²SCAN, but within a quarter in three other functionals. The main method differed from 6 less certain values, among them Ru's only two, by a factor of 2.3 on average. We found no measurement for Rh, Ir or a compound.", "host": {"formula": "Ni3Si", "structure": "L12", "space group": "Pm-3m (221)", "a, b and c in r²SCAN, Å": [3.465, 3.465, 3.465]}, "defects": [{"defect": "Cl between the sites", "the added resistivity in the dilute limit, in µΩ·cm per at.%, as a mean over directions": {"r²SCAN": 180.0, "PBEsol": 207.0, "RPBE": 209.0, "LAK": 154.0}, "the methods' range, as % of their mean": 29, "that resistivity from the small cell, in r²SCAN": {"relaxed": 186.0}, "the relaxed defect, in r²SCAN": {"nearest atoms' distances from it, Å (and those of their sites in the perfect crystal)": ["3 Ni at 1.99 (1.46)", "3 Ni at 2.23 (2.15)"], "largest move of a host atom, Å": 0.69, "swelling of the crystal at a fixed number of sites, Å³, from the stress": 28.0, "Bader charge, e": -0.66, "host atoms' median Bader charges, e": {"Si": 0.48, "Ni": -0.16}}, "search": {"starts": 5, "of which ended in this form": 3, "next lowest ends, in r²SCAN": [{"eV higher, in the large cell": 0.06, "nearest atoms": {"Si": 1, "Ni": 4}, "shortest distance, Å": 2.03}]}, "doubts": ["Some of these results are doubtful; see the notes after them."], "notes_on_the_results": {"doubts": ["A host atom has moved 0.69 Å from its site, so the name says only how the defect began, and the method is less reliable for it.", "Its r²SCAN energy of formation is about 0.7 eV lower than in the small cell, and so may not have converged.", "Even the large cell's outer half moves by 0.03 Å (rms), where under 0.01 is usual, so the defect's resistivity and energy may depend on the cell."]}}, {"defect": "Cl on the Si site", "the added resistivity in the dilute limit, in µΩ·cm per at.%, as a mean over directions": {"r²SCAN": 34.8, "PBEsol": 38.4, "RPBE": 47.0, "LAK": 31.3}, "the methods' range, as % of their mean": 41, "that resistivity from the small cell, in r²SCAN": {"relaxed": 38.4, "with the host's atoms left on their sites": 33.8}, "the relaxed defect, in r²SCAN": {"nearest atoms' distances from it, Å (and those of their sites in the perfect crystal)": ["12 Ni at 2.54 (2.45)"], "largest move of a host atom, Å": 0.09, "swelling of the crystal at a fixed number of sites, Å³, from the stress": 6.7, "Bader charge, e": -0.6, "host atoms' median Bader charges, e": {"Si": 0.47, "Ni": -0.16}}, "search": {"starts": 2, "of which ended in this form": 2}}, {"defect": "Cl bound to a vacancy on the Ni site", "the added resistivity in the dilute limit, in µΩ·cm per at.%, as a mean over directions": {"r²SCAN": 133.0, "PBEsol": 154.0, "RPBE": 156.0, "LAK": 109.0}, "the methods' range, as % of their mean": 34, "that resistivity from the small cell, in r²SCAN": {"relaxed": 139.0, "with the host's atoms left on their sites": 124.0}, "the relaxed defect, in r²SCAN": {"nearest atoms' distances from it, Å (and those of their sites in the perfect crystal)": ["4 Ni at 2.14 (2.04)"], "largest move of a host atom, Å": 0.22, "distance from the site's middle, Å": 0.66, "swelling of the crystal at a fixed number of sites, Å³, from the stress": 11.2, "Bader charge, e": -0.6, "host atoms' median Bader charges, e": {"Si": 0.47, "Ni": -0.16}}, "search": {"starts": 2, "of which ended in this form": 2}}], "where it sits": {"about": "Each place's energy over the lowest one's, in eV, with any host atom that it replaces returned to the crystal. Vibrations are left out, and this doesn't say how much dissolves. The energies depend on the host's chemical potentials, and are given at the two outer bounds, where one of its own point defects costs nothing. A compound that forms a second phase first can stop an eV or more short of either. A functional is left out if those defects lack it, or if in it they would form by themselves. A place that is lowest at both bounds is lowest at any composition, and otherwise these don't settle it. The host's own defects that set the bounds are from separate runs, with a smearing of 0.03 or 0.1 eV.", "at the bound that is rich in Ni": {"between the sites": {"r²SCAN": 4.16, "PBEsol": 4.21, "RPBE": 3.76}, "on the Si site": {"r²SCAN": 0.0, "PBEsol": 0.0, "RPBE": 0.0}, "bound to a vacancy on the Ni site": {"r²SCAN": 1.83, "PBEsol": 1.95, "RPBE": 1.81}}, "at the bound that is rich in Si": {"between the sites": {"r²SCAN": 2.84, "PBEsol": 2.86, "RPBE": 2.49}, "on the Si site": {"r²SCAN": 0.19, "PBEsol": 0.46, "RPBE": 0.35}, "bound to a vacancy on the Ni site": {"r²SCAN": 0.0, "PBEsol": 0.0, "RPBE": 0.0}}, "halfway between those": {"between the sites": {"r²SCAN": 3.4, "PBEsol": 3.3, "RPBE": 2.95}, "on the Si site": {"r²SCAN": 0.0, "PBEsol": 0.0, "RPBE": 0.0}, "bound to a vacancy on the Ni site": {"r²SCAN": 0.82, "PBEsol": 0.75, "RPBE": 0.73}}}, "series": ["The resistivity of Cl between the sites in conductors for wiring", "The resistivity of foreign atoms between the sites of Ni3Si", "The resistivity of Cl in place of an atom in conductors for wiring", "The resistivity of foreign atoms on the Si site of Ni3Si", "The resistivity of foreign atoms on the Ni site of Ni3Si"], "structures, in r²SCAN": {"crystal": {"primitive vectors, Å": [[3.4647, 0.0, 0.0], [0.0, 3.4647, 0.0], [0.0, 0.0, 3.4647]], "atoms, Å": ["Si 0 0 0", "Ni 0 1.7323 1.7323", "Ni 1.7323 1.7323 0", "Ni 1.7323 0 1.7323"], "supercell, in primitive vectors": [[3, 0, 3], [0, 3, 3], [-3, 0, 3]]}, "Cl between the sites": {"place in the crystal, Å": [1.373, 2.092, 1.373], "nearest atoms, from there": ["Cl 0 0 0", "Ni -1.683 -0.446 0.972", "Ni 0.446 -0.972 -1.683", "Ni 0.972 1.683 0.446", "Ni 2.154 -0.511 0.26", "Ni 0.26 -2.154 0.511", "Ni 0.511 -0.26 2.154", "Si -1.51 1.51 -1.51", "Si 2.218 1.433 -1.509", "Si -1.509 -2.218 -1.433", "Si -1.433 1.509 2.218", "Ni 0.352 1.324 -2.992", "Ni -1.324 2.992 0.352", "Ni -2.992 -0.352 -1.324", "Ni -1.378 -0.392 -3.137", "Ni 0.392 3.137 -1.378", "Ni -3.137 1.378 0.392", "Si 2.279 -2.209 -1.42", "Si 2.209 1.42 2.279", "Si -1.42 -2.279 2.209", "Si 2.11 -2.11 2.11", "Ni 2.135 -0.364 -3.147", "Ni 0.364 3.147 2.135", "Ni -3.147 -2.135 0.364", "Ni 3.693 1.412 0.359", "Ni -1.412 -0.359 3.693", "Ni 0.359 -3.693 -1.412"]}, "Cl on the Si site": {"place in the crystal, Å": [0.0, 0.0, 0.0], "nearest atoms, from there": ["Cl 0 0 0", "Ni -1.796 -1.796 0", "Ni 0 1.796 1.796", "Ni 1.796 1.796 0", "Ni 1.796 0 1.796", "Ni 0 1.796 -1.796", "Ni 1.796 0 -1.796", "Ni 0 -1.796 -1.796", "Ni 0 -1.796 1.796", "Ni 1.796 -1.796 0", "Ni -1.796 0 -1.796", "Ni -1.796 1.796 0", "Ni -1.796 0 1.796", "Si 3.464 0 0", "Si 0 0 3.464", "Si 0 0 -3.464", "Si 0 3.464 0", "Si 0 -3.464 0", "Si -3.464 0 0"]}, "Cl bound to a vacancy on the Ni site": {"place in the crystal, Å": [0.0, 1.732, 1.732], "nearest atoms, from there": ["Cl 0.658 0 0", "Ni -1.722 0 1.736", "Ni -1.722 0 -1.736", "Ni -1.722 -1.736 0", "Ni -1.722 1.736 0", "Ni 1.829 0 -1.785", "Ni 1.829 -1.785 0", "Ni 1.829 0 1.785", "Ni 1.829 1.785 0", "Si -0.082 -1.875 -1.875", "Si -0.082 -1.875 1.875", "Si -0.082 1.875 1.875", "Si -0.082 1.875 -1.875", "Ni -0.003 0 3.422", "Ni -0.003 0 -3.422", "Ni -0.003 3.422 0", "Ni -0.003 -3.422 0", "Ni -3.448 0 0", "Ni 3.55 0 0", "Si -3.461 -1.725 1.725", "Si -3.461 -1.725 -1.725", "Si -3.461 1.725 -1.725", "Si -3.461 1.725 1.725"]}}, "run_times": ["r²SCAN relaxation of the perfect crystal in our DFT code (4 atoms): 9 s on 8 vCPUs (AMD EPYC).", "r²SCAN relaxations from several starts, without symmetry, in our DFT code, 4 runs (64 to 65 atoms): 837 to 1,666 s each on 16 vCPUs (AMD EPYC 9755, AMD EPYC 9R45, Intel Xeon, Intel Xeon 6975P-C).", "r²SCAN relaxation in our DFT code, 4 runs (216 to 217 atoms): 207 to 817 s each on 16 vCPUs (AMD EPYC 9755, AMD EPYC 9R45, Intel Xeon, Intel Xeon 6975P-C).", "r²SCAN search for lower electronic states in our DFT code, 3 runs (64 to 65 atoms): 617 to 710 s each on 16 vCPUs (AMD EPYC, Intel Xeon).", "PBEsol stresses of the perfect crystal, for its volume, in our DFT code (4 atoms): 13 s on 8 vCPUs (AMD EPYC).", "PBEsol search for lower electronic states in our DFT code, 3 runs (64 to 65 atoms): 120 to 238 s each on 16 vCPUs (AMD EPYC 9755, Intel Xeon 6975P-C).", "RPBE stresses of the perfect crystal, for its volume, in our DFT code (4 atoms): 14 s on 8 vCPUs (AMD EPYC).", "RPBE search for lower electronic states in our DFT code, 3 runs (64 to 65 atoms): 149 to 399 s each on 16 vCPUs (Intel Xeon 6975P-C, Intel Xeon Platinum 8488C).", "r²SCAN residual resistivity in our DFT code, 8 runs (64 to 217 atoms): 43 to 1,100 s each on 16 vCPUs (AMD EPYC, AMD EPYC 9755, Intel Xeon, Intel Xeon 6975P-C).", "PBEsol residual resistivity in our DFT code, 3 runs (216 to 217 atoms): 458 to 693 s each on 16 vCPUs (AMD EPYC 9755, Intel Xeon).", "RPBE residual resistivity in our DFT code, 3 runs (216 to 217 atoms): 277 to 1,034 s each on 16 vCPUs (Intel Xeon, Intel Xeon Platinum 8488C).", "LAK stresses of the perfect crystal, for its volume, in our DFT code (4 atoms): 16 s on 8 vCPUs (AMD EPYC).", "LAK residual resistivity in our DFT code, 3 runs (216 to 217 atoms): 351 to 523 s each on 16 vCPUs (AMD EPYC, AMD EPYC 9755).", "r²SCAN single point on the perfect supercell in our DFT code, 2 runs (64 to 216 atoms): 11 to 41 s each on 16 vCPUs (AMD EPYC, Intel Xeon).", "PBEsol single point on the perfect supercell in our DFT code (216 atoms): 33 s on 16 vCPUs (Intel Xeon 6975P-C).", "RPBE single point on the perfect supercell in our DFT code (216 atoms): 21 s on 16 vCPUs (AMD EPYC).", "r²SCAN stresses of the perfect crystal, for its volume, in our DFT code (4 atoms): 14 s on 8 vCPUs (Intel Xeon)."]}